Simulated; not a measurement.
{"formula": "Sr2Fe(PO4)3", "space_group": "C2/c", "property": "electric field gradients and quadrupole couplings", "method": {"name": "r²SCAN+U (U = 2.5 eV on Fe)", "program": "dft", "known_error": "In our tests on 74 crystals, none a known magnet or with a U, 83 quadrupole couplings lay typically 10% from the measured ones, but small ones can be far off, and in four salts with nearly degenerate d orbitals Fe's Mössbauer splittings were mostly 1.6 to 3 times too large."}, "notes": ["The gradients are for atoms at rest. Vzz is the tensor's principal value of largest size. A coupling is the size of eQVzz/h, for the isotope's tabulated quadrupole moment Q (Stone, IAEA, INDC(NDS)-0833, 2021). A site's number counts its element's sites in the structure's order.", "The gradients are those of the magnetic state, whose order, uneven filling of the orbitals or slight distortion can give a site a gradient or an asymmetry that the structure's symmetry forbids. Where it makes a site's atoms differ, the largest is given. An NQR line leaves out the hyperfine field of that order, which would split it.", "The remaining notes are on the crystal's structure and ground state.", "In our tests on oxides, the gap in r²SCAN with a U missed measured ones by 0.5 eV on average, and was about as often too wide as too narrow.", "r²SCAN+U can choose the wrong magnetic order, or give one to a crystal that really has none."], "structure": {"cell": {"a": 11.135, "b": 11.469, "c": 8.884, "beta": 125.44}, "sites": [["Sr", "8f", 0.2028, 0.0391, 0.2959], ["Fe", "4c", 0.25, 0.25, 0], ["P", "4e", 0, 0.5198, 0.25], ["P", "8f", 0.0578, 0.1944, 0.5459], ["O", "8f", 0.0664, 0.4439, 0.172], ["O", "8f", 0.0887, 0.0887, 0.4681], ["O", "8f", 0.1111, 0.198, 0.0545], ["O", "8f", 0.1136, 0.3095, 0.5191], ["O", "8f", 0.136, 0.4078, 0.8938], ["O", "8f", 0.1328, 0.173, 0.7546]], "relaxed_in": "r²SCAN+U (U = 2.5 eV on Fe)", "starting_structure": "a calculated one from the Materials Project"}, "values": {"sites": {"Sr": {"Vzz_1e21_V_per_m2": -4.62, "asymmetry": 0.54, "isotope": "87Sr", "quadrupole_coupling_size_MHz": 34.1, "highest_NQR_line_MHz": 5.54}, "Fe": {"Vzz_1e21_V_per_m2": 7.72, "asymmetry": 0.34}, "P1": {"Vzz_1e21_V_per_m2": -1.95, "asymmetry": 0.59}, "P2": {"Vzz_1e21_V_per_m2": -1.76, "asymmetry": 0.75}, "O1": {"Vzz_1e21_V_per_m2": -12.0, "asymmetry": 0.66, "Vzz_axis": "at 88° to its shortest bond (to P)", "isotope": "17O", "quadrupole_coupling_size_MHz": 7.41, "highest_NQR_line_MHz": 2.07}, "O2": {"Vzz_1e21_V_per_m2": 7.91, "asymmetry": 0.02, "Vzz_axis": "towards a neighbouring P", "isotope": "17O", "quadrupole_coupling_size_MHz": 4.9, "highest_NQR_line_MHz": 1.47}, "O3": {"Vzz_1e21_V_per_m2": 9.0, "asymmetry": 0.3, "Vzz_axis": "towards a neighbouring P", "isotope": "17O", "quadrupole_coupling_size_MHz": 5.57, "highest_NQR_line_MHz": 1.64}, "O4": {"Vzz_1e21_V_per_m2": -9.7, "asymmetry": 0.64, "Vzz_axis": "at 88° to its shortest bond (to P)", "isotope": "17O", "quadrupole_coupling_size_MHz": 6.0, "highest_NQR_line_MHz": 1.69}, "O5": {"Vzz_1e21_V_per_m2": 9.0, "asymmetry": 0.23, "Vzz_axis": "towards a neighbouring P", "isotope": "17O", "quadrupole_coupling_size_MHz": 5.57, "highest_NQR_line_MHz": 1.65}, "O6": {"Vzz_1e21_V_per_m2": 9.52, "asymmetry": 0.29, "Vzz_axis": "towards a neighbouring P", "isotope": "17O", "quadrupole_coupling_size_MHz": 5.89, "highest_NQR_line_MHz": 1.74}}}, "ground_state": {"method": "r²SCAN+U", "program": "dft", "energy_above_hull_meV_per_atom": 133, "magnetic_order": "antiferromagnetic"}, "notes_on_the_results": {"notes": ["By Löwdin's projections, O1's p orbital along the axis of Vzz holds 1.80 electrons, and the two across it 1.49 each on average; O4's p orbital along the axis of Vzz holds 1.81 electrons, and the two across it 1.55 each on average; O6's p orbital along the axis of Vzz holds 1.57 electrons, and the two across it 1.78 each on average. These counts move charge from anions to cations, so they compare only between sites with like neighbours, and to about 0.03 electron. In our tests such counts followed large changes of a gradient, but not always those of about 10%."]}, "run_times": {"this_property": ["r²SCAN+U single point with electric field gradients (72 atoms, 40 k-points, spin-polarised): 1.9 min on 16 vCPUs (AMD EPYC).", "r²SCAN+U single point (72 atoms, 40 k-points, spin-polarised): 2.1 min on 16 vCPUs (AMD EPYC).", "Together these used 63 vCPU-minutes."]}}